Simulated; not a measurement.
{"material": "amorphous Y₀.₈Zr₀.₂O₁.₆ on GaSb", "family": "amorphous insulators on silicon, germanium and other cubic channels", "design": {"channel": "GaSb", "host": "Y", "guest": "Zr", "share": 0.2, "nitrogen": 0}, "what": "one periodic stack of amorphous Y₀.₈Zr₀.₂O₁.₆ and GaSb(001), with two interfaces", "formula": "Ga48Y44Zr11O100Sb40", "method": "A stack is periodic, with two abrupt interfaces on GaSb(001), and has no native oxide, interlayer, hydrogen or fixed charge. Both of the channel's faces end in Ga. The insulator has just enough extra anions to take the electrons of the faces' cut bonds. The insulator was melted and quenched between the faces by the learned potential PET-MAD, with every mass set to 25 u, under restraints that keep the channel whole, its back bonds free of anions, the anions apart and the film unpolarised. Then r²SCAN relaxed it for up to about eight steps at one k-point, with the channel's inner planes held, and lined up the two sides by the potentials at their atoms. The insulator's edges are medians over 6 cells of the glass alone, which PET-MAD quenched and r²SCAN relaxed. They are from PBE0 with 1/ε∞ of exact exchange, in one snapshot of PET-MAD's zero-point and 300 K vibrations. The channel's edges are HSE06's at r²SCAN's lattice, with the valence edge raised as spin–orbit coupling raises r²SCAN's. The code is our DFT code, but for the channel's lattice and spin–orbit shift and the glass's ε∞, which are VASP's.", "check_against_measurements": {"summary": "This method failed its check, against internal photoemission from one group on 12 channels and photoemission from seven groups on silicon. Between channels, a change in the insulator's conduction edge over the channel's valence edge was 0.68 eV off (root mean square), where 0.5 was allowed and predicting no change gives 0.70. A change of insulator was 0.69 eV off for electrons, against 0.64, and 0.87 for holes, against 0.92. Without silica, both were about twice as far off as predicting no change. Against internal photoemission, the conduction edges of insulators other than silica lay 0.5 eV too low on silicon, on average, and 0.5 eV too high on germanium. Barriers for holes were 0.7 eV too high on average, and Al₂O₃'s and HfO₂'s on silicon 0.9 to 2.3 eV too high. Nine of the alloy channels weren't compared, SiGe among them. The channel's gap, which the barrier for electrons subtracts, is unchecked, as are the density, the permittivity and the bonds.", "properties": {}}, "caveats": ["The potential feels no long-range field, and it sets where the ions near the interface end up, and so the interface's dipole. Melting eight pairs again in r²SCAN moved their mean barriers by up to 0.7 eV, and the standard errors leave that out.", "A stack has a gap if r²SCAN gives it over 0.3 eV at its one k-point. The others are averaged in, and the mean is unsound if they are the majority.", "By our own rule, a cell is partly crystallised if its cations' strongest Bragg peak is over half a perfect crystal's. Glassy ones have 0.15 to 0.4 of it, and some lie between.", "The hybrid's gaps of these glasses can miss those of real films by about 2 eV either way. Silica's is 9.9 eV against a measured 8.9 (Afanas'ev and Stesmans, 2000)."], "this_stack": {"electron_barrier_ev": 2.053, "hole_barrier_ev": 3.038, "r2scan_gap_at_one_k_point_ev": 1.012}, "mean_of_all_stacks": {"electron_barrier_ev": 1.98, "hole_barrier_ev": 3.11, "percent_with_a_gap": 100.0}, "partly_crystallised": false, "strongest_bragg_peak_of_the_cations": 0.441, "mean_atom_of_the_channel_faces": {"bonds_to_insulator_anions": 2.0, "bonds_to_insulator_cations": 0.0, "bonds_along_the_face": 0.0, "share_with_under_four_bonds": 0.125}, "largest_force_left_ev_angstrom": 0.04, "quench_ps": 13.8, "structure_from_learned_potential": {"lattice_angstrom": [[12.272, 0.0, 0.0], [0.0, 12.272, 0.0], [0.0, 0.0, 32.968]], "sites_fractional": [["Ga", 0.9542, 0.9606, 0.4505], ["Ga", 0.2748, 0.2692, 0.4646], ["Ga", 0.9901, 0.4944, 0.4776], ["Ga", 0.2012, 0.6992, 0.4703], ["Ga", 0.508, 0.0033, 0.4592], ["Ga", 0.7545, 0.3209, 0.4795], ["Ga", 0.4773, 0.4535, 0.4645], ["Ga", 0.78, 0.7661, 0.4718], ["Sb", 0.1181, 0.3744, 0.4239], ["Sb", 0.3718, 0.1227, 0.4171], ["Sb", 0.1292, 0.865, 0.4218], ["Sb", 0.3642, 0.6125, 0.4234], ["Sb", 0.6309, 0.3779, 0.4167], ["Sb", 0.8592, 0.1398, 0.4259], ["Sb", 0.6303, 0.8644, 0.4211], ["Sb", 0.874, 0.6182, 0.4231], ["Ga", 0.9963, 0.2448, 0.3755], ["Ga", 0.2455, 0.9937, 0.3722], ["Ga", 0.9969, 0.7446, 0.3744], ["Ga", 0.2431, 0.4949, 0.3735], ["Ga", 0.503, 0.2489, 0.3721], ["Ga", 0.7507, 0.004, 0.3744], ["Ga", 0.4928, 0.743, 0.3748], ["Ga", 0.7522, 0.5062, 0.3721], ["Sb", 0.125, 0.125, 0.3257], ["Sb", 0.375, 0.375, 0.3257], ["Sb", 0.125, 0.625, 0.3257], ["Sb", 0.375, 0.875, 0.3257], ["Sb", 0.625, 0.125, 0.3257], ["Sb", 0.875, 0.375, 0.3257], ["Sb", 0.625, 0.625, 0.3257], ["Sb", 0.875, 0.875, 0.3257], ["Ga", 0.0, 0.0, 0.2792], ["Ga", 0.25, 0.25, 0.2792], ["Ga", 0.0, 0.5, 0.2792], ["Ga", 0.25, 0.75, 0.2792], ["Ga", 0.5, 0.0, 0.2792], ["Ga", 0.75, 0.25, 0.2792], ["Ga", 0.5, 0.5, 0.2792], ["Ga", 0.75, 0.75, 0.2792], ["Sb", 0.125, 0.375, 0.2327], ["Sb", 0.375, 0.125, 0.2327], ["Sb", 0.125, 0.875, 0.2327], ["Sb", 0.375, 0.625, 0.2327], ["Sb", 0.625, 0.375, 0.2327], ["Sb", 0.875, 0.125, 0.2327], ["Sb", 0.625, 0.875, 0.2327], ["Sb", 0.875, 0.625, 0.2327], ["Ga", 0.0, 0.25, 0.1861], ["Ga", 0.25, 0.0, 0.1861], ["Ga", 0.0, 0.75, 0.1861], ["Ga", 0.25, 0.5, 0.1861], ["Ga", 0.5, 0.25, 0.1861], ["Ga", 0.75, 0.0, 0.1861], ["Ga", 0.5, 0.75, 0.1861], ["Ga", 0.75, 0.5, 0.1861], ["Sb", 0.125, 0.125, 0.1396], ["Sb", 0.375, 0.375, 0.1396], ["Sb", 0.125, 0.625, 0.1396], ["Sb", 0.375, 0.875, 0.1396], ["Sb", 0.625, 0.125, 0.1396], ["Sb", 0.875, 0.375, 0.1396], ["Sb", 0.625, 0.625, 0.1396], ["Sb", 0.875, 0.875, 0.1396], ["Ga", 0.0018, 0.0013, 0.092], ["Ga", 0.2503, 0.249, 0.0909], ["Ga", 0.0034, 0.5035, 0.09], ["Ga", 0.2521, 0.7473, 0.0904], ["Ga", 0.5044, 0.0011, 0.0937], ["Ga", 0.7483, 0.253, 0.0931], ["Ga", 0.4961, 0.508, 0.0929], ["Ga", 0.7566, 0.7435, 0.0917], ["Sb", 0.1312, 0.3777, 0.0413], ["Sb", 0.3959, 0.1366, 0.0454], ["Sb", 0.1296, 0.8795, 0.0448], ["Sb", 0.3778, 0.6215, 0.0392], ["Sb", 0.6465, 0.4057, 0.0502], ["Sb", 0.8756, 0.1324, 0.0461], ["Sb", 0.6447, 0.888, 0.0484], ["Sb", 0.8932, 0.6398, 0.0395], ["Ga", 0.9752, 0.2766, 0.9981], ["Ga", 0.2886, 0.9892, 0.0037], ["Ga", 0.9892, 0.7919, 0.9854], ["Ga", 0.2854, 0.4555, 0.9895], ["Ga", 0.5205, 0.2894, 0.0067], ["Ga", 0.791, 0.9872, 0.9947], ["Ga", 0.4959, 0.7881, 0.0065], ["Ga", 0.7919, 0.4944, 0.9929], ["O", 0.4226, 0.774, 0.6584], ["O", 0.0827, 0.914, 0.7043], ["Y", 0.1532, 0.3298, 0.5524], ["O", 0.7215, 0.0184, 0.9463], ["O", 0.9052, 0.3318, 0.89], ["Y", 0.085, 0.2853, 0.8922], ["Y", 0.4192, 0.1727, 0.538], ["Y", 0.8356, 0.5103, 0.7732], ["O", 0.5737, 0.7917, 0.957], ["O", 0.8553, 0.3604, 0.9782], ["O", 0.8772, 0.8532, 0.7426], ["Y", 0.3869, 0.5873, 0.7889], ["Y", 0.4659, 0.315, 0.9182], ["Y", 0.0402, 0.2922, 0.6495], ["Y", 0.0986, 0.5792, 0.6605], ["O", 0.8625, 0.4094, 0.5009], ["O", 0.3128, 0.1741, 0.6898], ["Y", 0.2759, 0.3518, 0.7111], ["O", 0.8987, 0.2255, 0.676], ["O", 0.1536, 0.6931, 0.6156], ["Y", 0.7559, 0.2675, 0.6403], ["O", 0.8937, 0.9303, 0.6541], ["Zr", 0.0744, 0.5466, 0.8209], ["O", 0.251, 0.0113, 0.9485], ["O", 0.4123, 0.7179, 0.8352], ["O", 0.024, 0.2029, 0.9527], ["Y", 0.6732, 0.009, 0.6536], ["Y", 0.0795, 0.849, 0.6384], ["O", 0.3475, 0.0637, 0.5842], ["O", 0.696, 0.348, 0.6984], ["Y", 0.4613, 0.0843, 0.7716], ["O", 0.7658, 0.1495, 0.8737], ["O", 0.073, 0.8404, 0.8082], ["O", 0.9147, 0.6004, 0.5616], ["Zr", 0.8116, 0.6299, 0.891], ["O", 0.547, 0.5909, 0.6866], ["Y", 0.8251, 0.768, 0.685], ["Y", 0.0647, 0.7658, 0.7385], ["Y", 0.2561, 0.8156, 0.8225], ["O", 0.0953, 0.3472, 0.7124], ["O", 0.5184, 0.2429, 0.7378], ["Y", 0.1098, 0.6228, 0.5544], ["O", 0.2128, 0.2685, 0.6111], ["Y", 0.8097, 0.9678, 0.8825], ["O", 0.4912, 0.1227, 0.905], ["O", 0.1178, 0.8319, 0.947], ["Zr", 0.4775, 0.1914, 0.6812], ["Zr", 0.6003, 0.1417, 0.8558], ["Y", 0.9398, 0.0546, 0.7019], ["O", 0.4258, 0.1798, 0.8279], ["Zr", 0.0526, 0.2663, 0.7661], ["O", 0.2567, 0.4907, 0.5645], ["Y", 0.5637, 0.8112, 0.8379], ["O", 0.9429, 0.7065, 0.9392], ["Y", 0.7161, 0.9498, 0.7653], ["O", 0.0356, 0.2191, 0.8294], ["O", 0.7189, 0.741, 0.5224], ["O", 0.996, 0.9415, 0.8878], ["O", 0.9851, 0.4176, 0.7952], ["O", 0.9671, 0.8163, 0.5848], ["O", 0.7656, 0.9029, 0.5724], ["O", 0.373, 0.4824, 0.7364], ["Y", 0.3959, 0.6143, 0.545], ["O", 0.3883, 0.8818, 0.9838], ["O", 0.2028, 0.7497, 0.8824], ["O", 0.4634, 0.3032, 0.5764], ["O", 0.758, 0.0649, 0.7161], ["O", 0.4087, 0.4428, 0.8307], ["O", 0.2554, 0.4847, 0.663], ["O", 0.2109, 0.6283, 0.8063], ["Y", 0.8598, 0.2742, 0.8309], ["Y", 0.7202, 0.2278, 0.7449], ["O", 0.1924, 0.6711, 0.7113], ["Zr", 0.8298, 0.7407, 0.5724], ["O", 0.2524, 0.709, 0.523], ["O", 0.0741, 0.629, 0.4853], ["O", 0.9977, 0.6237, 0.8665], ["Y", 0.6145, 0.4636, 0.8378], ["O", 0.4778, 0.7626, 0.5694], ["Y", 0.8849, 0.7898, 0.8053], ["O", 0.738, 0.549, 0.9423], ["O", 0.5573, 0.9339, 0.6107], ["O", 0.6504, 0.8377, 0.7049], ["O", 0.9898, 0.2855, 0.5799], ["O", 0.2397, 0.9881, 0.8342], ["O", 0.9907, 0.7137, 0.6789], ["Y", 0.5491, 0.433, 0.7173], ["O", 0.6389, 0.1165, 0.7964], ["O", 0.4832, 0.4902, 0.9021], ["O", 0.8491, 0.7837, 0.8731], ["O", 0.4401, 0.3539, 0.671], ["O", 0.2309, 0.2894, 0.7762], ["O", 0.484, 0.5386, 0.5986], ["O", 0.1305, 0.113, 0.8882], ["Y", 0.3886, 0.8926, 0.608], ["O", 0.7879, 0.5425, 0.8407], ["O", 0.0784, 0.1022, 0.7573], ["O", 0.096, 0.122, 0.6655], ["O", 0.248, 0.2126, 0.5165], ["Y", 0.6077, 0.8848, 0.5486], ["O", 0.6528, 0.2862, 0.5164], ["O", 0.9726, 0.6352, 0.7805], ["O", 0.7789, 0.62, 0.7266], ["O", 0.6173, 0.3044, 0.8746], ["Y", 0.5969, 0.4067, 0.5576], ["O", 0.7284, 0.3648, 0.7958], ["Zr", 0.2957, 0.8217, 0.9304], ["O", 0.7002, 0.7749, 0.7966], ["O", 0.574, 0.5376, 0.7795], ["O", 0.3326, 0.9641, 0.7499], ["Y", 0.561, 0.6247, 0.9343], ["O", 0.404, 0.3611, 0.9802], ["O", 0.0493, 0.4571, 0.53], ["Y", 0.4576, 0.8734, 0.7165], ["Y", 0.2062, 0.0372, 0.7136], ["Y", 0.3117, 0.079, 0.8844], ["Y", 0.5489, 0.963, 0.9335], ["O", 0.9216, 0.928, 0.9748], ["Y", 0.356, 0.4089, 0.6136], ["Y", 0.3117, 0.5585, 0.8891], ["O", 0.2978, 0.2665, 0.8872], ["Zr", 0.3097, 0.3179, 0.8286], ["Y", 0.0705, 0.0272, 0.9417], ["O", 0.7879, 0.1048, 0.617], ["O", 0.0885, 0.0077, 0.5929], ["Y", 0.0672, 0.0294, 0.8275], ["Zr", 0.205, 0.0924, 0.6173], ["O", 0.5371, 0.9206, 0.7826], ["O", 0.6018, 0.174, 0.6442], ["O", 0.6243, 0.9637, 0.8713], ["O", 0.5179, 0.5186, 0.5125], ["O", 0.5173, 0.0383, 0.7028], ["Y", 0.5633, 0.68, 0.6293], ["O", 0.0009, 0.4645, 0.6234], ["O", 0.7568, 0.3988, 0.5917], ["O", 0.2533, 0.9544, 0.6491], ["O", 0.7417, 0.7103, 0.6231], ["O", 0.4329, 0.7137, 0.7451], ["Zr", 0.9101, 0.4319, 0.5704], ["O", 0.8493, 0.9677, 0.8178], ["O", 0.1776, 0.4272, 0.8501], ["O", 0.5165, 0.0192, 0.5136], ["O", 0.8763, 0.8776, 0.4843], ["Zr", 0.033, 0.776, 0.8949], ["Y", 0.7651, 0.2728, 0.9269], ["Y", 0.3524, 0.6253, 0.6916], ["O", 0.3952, 0.906, 0.8951], ["Y", 0.9032, 0.9987, 0.5908], ["O", 0.3771, 0.6829, 0.9319], ["O", 0.604, 0.2721, 0.9596], ["O", 0.4028, 0.3321, 0.4823], ["Y", 0.6235, 0.6844, 0.7432], ["O", 0.6478, 0.6723, 0.8808], ["O", 0.2375, 0.4804, 0.9384], ["O", 0.8917, 0.2264, 0.7652]]}, "structure_after_r2scan": {"lattice_angstrom": [[12.272, 0.0, 0.0], [0.0, 12.272, 0.0], [0.0, 0.0, 32.968]], "sites_fractional": [["Ga", 0.9495, 0.9621, 0.4522], ["Ga", 0.2716, 0.2705, 0.4638], ["Ga", 0.9792, 0.4845, 0.4771], ["Ga", 0.1914, 0.6948, 0.4716], ["Ga", 0.5028, 0.0011, 0.4595], ["Ga", 0.7473, 0.3089, 0.4759], ["Ga", 0.4719, 0.4645, 0.4619], ["Ga", 0.7723, 0.7712, 0.4723], ["Sb", 0.1133, 0.3721, 0.4235], ["Sb", 0.372, 0.1253, 0.4172], ["Sb", 0.1228, 0.8647, 0.4234], ["Sb", 0.3577, 0.619, 0.423], ["Sb", 0.6256, 0.3824, 0.4158], ["Sb", 0.8584, 0.14, 0.4252], ["Sb", 0.6275, 0.8662, 0.4204], ["Sb", 0.8691, 0.62, 0.4249], ["Ga", 0.996, 0.2448, 0.3747], ["Ga", 0.2443, 0.9928, 0.3731], ["Ga", 0.9943, 0.7424, 0.3748], ["Ga", 0.2412, 0.4936, 0.374], ["Ga", 0.5034, 0.2499, 0.3718], ["Ga", 0.7495, 0.0036, 0.3741], ["Ga", 0.4904, 0.7431, 0.3746], ["Ga", 0.7518, 0.5073, 0.372], ["Sb", 0.125, 0.125, 0.3257], ["Sb", 0.375, 0.375, 0.3257], ["Sb", 0.125, 0.625, 0.3257], ["Sb", 0.375, 0.875, 0.3257], ["Sb", 0.625, 0.125, 0.3257], ["Sb", 0.875, 0.375, 0.3257], ["Sb", 0.625, 0.625, 0.3257], ["Sb", 0.875, 0.875, 0.3257], ["Ga", 0.0, 0.0, 0.2792], ["Ga", 0.25, 0.25, 0.2792], ["Ga", 0.0, 0.5, 0.2792], ["Ga", 0.25, 0.75, 0.2792], ["Ga", 0.5, 0.0, 0.2792], ["Ga", 0.75, 0.25, 0.2792], ["Ga", 0.5, 0.5, 0.2792], ["Ga", 0.75, 0.75, 0.2792], ["Sb", 0.125, 0.375, 0.2327], ["Sb", 0.375, 0.125, 0.2327], ["Sb", 0.125, 0.875, 0.2327], ["Sb", 0.375, 0.625, 0.2327], ["Sb", 0.625, 0.375, 0.2327], ["Sb", 0.875, 0.125, 0.2327], ["Sb", 0.625, 0.875, 0.2327], ["Sb", 0.875, 0.625, 0.2327], ["Ga", 0.0, 0.25, 0.1861], ["Ga", 0.25, 0.0, 0.1861], ["Ga", 0.0, 0.75, 0.1861], ["Ga", 0.25, 0.5, 0.1861], ["Ga", 0.5, 0.25, 0.1861], ["Ga", 0.75, 0.0, 0.1861], ["Ga", 0.5, 0.75, 0.1861], ["Ga", 0.75, 0.5, 0.1861], ["Sb", 0.125, 0.125, 0.1396], ["Sb", 0.375, 0.375, 0.1396], ["Sb", 0.125, 0.625, 0.1396], ["Sb", 0.375, 0.875, 0.1396], ["Sb", 0.625, 0.125, 0.1396], ["Sb", 0.875, 0.375, 0.1396], ["Sb", 0.625, 0.625, 0.1396], ["Sb", 0.875, 0.875, 0.1396], ["Ga", 0.0045, 0.9975, 0.0925], ["Ga", 0.2502, 0.2477, 0.0898], ["Ga", 0.0058, 0.5003, 0.0889], ["Ga", 0.251, 0.7471, 0.0903], ["Ga", 0.503, 0.0022, 0.0932], ["Ga", 0.7488, 0.251, 0.0938], ["Ga", 0.4967, 0.5064, 0.0926], ["Ga", 0.7568, 0.7421, 0.0914], ["Sb", 0.128, 0.3706, 0.0384], ["Sb", 0.3921, 0.1313, 0.043], ["Sb", 0.1235, 0.8717, 0.0437], ["Sb", 0.374, 0.6165, 0.0393], ["Sb", 0.642, 0.3968, 0.0496], ["Sb", 0.8706, 0.1225, 0.048], ["Sb", 0.6388, 0.8829, 0.0481], ["Sb", 0.8863, 0.6291, 0.0387], ["Ga", 0.9654, 0.2633, 0.9989], ["Ga", 0.2809, 0.9798, 0.003], ["Ga", 0.975, 0.775, 0.9838], ["Ga", 0.2847, 0.4524, 0.9876], ["Ga", 0.5196, 0.2821, 0.0036], ["Ga", 0.7821, 0.9796, 0.9953], ["Ga", 0.489, 0.782, 0.0063], ["Ga", 0.7829, 0.4804, 0.9924], ["O", 0.397, 0.746, 0.6583], ["O", 0.0525, 0.8941, 0.7039], ["Y", 0.1353, 0.3127, 0.5512], ["O", 0.7189, 0.0282, 0.9471], ["O", 0.88, 0.3046, 0.8903], ["Y", 0.0567, 0.2632, 0.8906], ["Y", 0.3908, 0.1383, 0.5417], ["Y", 0.8133, 0.4884, 0.7737], ["O", 0.5684, 0.783, 0.9575], ["O", 0.8466, 0.3471, 0.9792], ["O", 0.8506, 0.833, 0.7418], ["Y", 0.3614, 0.5623, 0.7888], ["Y", 0.4499, 0.3078, 0.9157], ["Y", 0.0122, 0.27, 0.6483], ["Y", 0.0731, 0.5603, 0.6594], ["O", 0.8515, 0.3979, 0.4992], ["O", 0.2849, 0.1436, 0.6855], ["Y", 0.2486, 0.3246, 0.7105], ["O", 0.8683, 0.2036, 0.673], ["O", 0.13, 0.6774, 0.6154], ["Y", 0.7255, 0.2491, 0.6388], ["O", 0.8596, 0.9184, 0.6539], ["Zr", 0.0513, 0.5226, 0.8215], ["O", 0.2347, 0.9937, 0.9481], ["O", 0.3927, 0.6917, 0.8366], ["O", 0.9854, 0.179, 0.9519], ["Y", 0.6621, 0.9837, 0.6463], ["Y", 0.0525, 0.8322, 0.6388], ["O", 0.3149, 0.0332, 0.5846], ["O", 0.6654, 0.3231, 0.6978], ["Y", 0.4304, 0.0569, 0.7739], ["O", 0.7403, 0.1316, 0.8718], ["O", 0.0555, 0.8216, 0.8062], ["O", 0.8955, 0.5851, 0.5626], ["Zr", 0.7991, 0.6149, 0.8918], ["O", 0.5195, 0.5646, 0.6882], ["Y", 0.7966, 0.7465, 0.6858], ["Y", 0.0376, 0.7446, 0.7381], ["Y", 0.2401, 0.8028, 0.8169], ["O", 0.0681, 0.3196, 0.7121], ["O", 0.4862, 0.2207, 0.7392], ["Y", 0.0967, 0.6053, 0.5539], ["O", 0.1915, 0.2457, 0.6102], ["Y", 0.7906, 0.9499, 0.8802], ["O", 0.4743, 0.1098, 0.9065], ["O", 0.0998, 0.8144, 0.9464], ["Zr", 0.4527, 0.1632, 0.6828], ["Zr", 0.5746, 0.1259, 0.8551], ["Y", 0.9119, 0.0354, 0.7031], ["O", 0.3962, 0.1529, 0.8292], ["Zr", 0.0276, 0.2437, 0.7667], ["O", 0.2375, 0.4721, 0.5653], ["Y", 0.5408, 0.793, 0.841], ["O", 0.9261, 0.6912, 0.9376], ["Y", 0.6849, 0.928, 0.7643], ["O", 0.0052, 0.1931, 0.8297], ["O", 0.7098, 0.7394, 0.5223], ["O", 0.979, 0.9246, 0.8867], ["O", 0.9605, 0.3938, 0.7941], ["O", 0.9396, 0.8041, 0.5848], ["O", 0.731, 0.8841, 0.5823], ["O", 0.3433, 0.4569, 0.7366], ["Y", 0.3806, 0.5891, 0.5448], ["O", 0.3821, 0.875, 0.9827], ["O", 0.1915, 0.7417, 0.8814], ["O", 0.4438, 0.2775, 0.5745], ["O", 0.7286, 0.042, 0.7147], ["O", 0.3755, 0.4261, 0.8338], ["O", 0.2294, 0.4612, 0.6622], ["O", 0.191, 0.6003, 0.8108], ["Y", 0.8318, 0.2519, 0.8308], ["Y", 0.6941, 0.2043, 0.7445], ["O", 0.1647, 0.6474, 0.7116], ["Zr", 0.8066, 0.7214, 0.5744], ["O", 0.2414, 0.694, 0.5248], ["O", 0.0665, 0.6188, 0.4852], ["O", 0.9824, 0.6021, 0.8677], ["Y", 0.5945, 0.4501, 0.8393], ["O", 0.4605, 0.7365, 0.5712], ["Y", 0.8561, 0.7678, 0.804], ["O", 0.7276, 0.5419, 0.9439], ["O", 0.5213, 0.9191, 0.611], ["O", 0.6204, 0.8114, 0.7061], ["O", 0.9715, 0.27, 0.5776], ["O", 0.2226, 0.9681, 0.8354], ["O", 0.9639, 0.6951, 0.6777], ["Y", 0.5204, 0.4058, 0.7192], ["O", 0.6099, 0.093, 0.7953], ["O", 0.4822, 0.4837, 0.8989], ["O", 0.8386, 0.7669, 0.8716], ["O", 0.4128, 0.3263, 0.6715], ["O", 0.2068, 0.2628, 0.7759], ["O", 0.4624, 0.5118, 0.5985], ["O", 0.1137, 0.0959, 0.8884], ["Y", 0.3579, 0.8621, 0.6083], ["O", 0.7693, 0.5262, 0.8406], ["O", 0.0555, 0.0781, 0.759], ["O", 0.0692, 0.1021, 0.6681], ["O", 0.2398, 0.2055, 0.5141], ["Y", 0.582, 0.864, 0.5509], ["O", 0.6434, 0.269, 0.511], ["O", 0.9517, 0.6143, 0.7812], ["O", 0.7537, 0.6024, 0.7281], ["O", 0.5786, 0.2867, 0.8661], ["Y", 0.5772, 0.3801, 0.5531], ["O", 0.7077, 0.3458, 0.7939], ["Zr", 0.2824, 0.8121, 0.9294], ["O", 0.6735, 0.7542, 0.7969], ["O", 0.5448, 0.5139, 0.78], ["O", 0.2959, 0.9233, 0.7535], ["Y", 0.5532, 0.6138, 0.9359], ["O", 0.4035, 0.358, 0.9791], ["O", 0.0338, 0.4444, 0.5299], ["Y", 0.428, 0.8478, 0.7159], ["Y", 0.179, 0.0112, 0.7155], ["Y", 0.2963, 0.065, 0.8845], ["Y", 0.5351, 0.9535, 0.9346], ["O", 0.9068, 0.912, 0.975], ["Y", 0.337, 0.3833, 0.6137], ["Y", 0.3069, 0.5612, 0.8862], ["O", 0.2808, 0.2507, 0.8888], ["Zr", 0.281, 0.2986, 0.83], ["Y", 0.0526, 0.0074, 0.9412], ["O", 0.7614, 0.0938, 0.6098], ["O", 0.063, 0.993, 0.5966], ["Y", 0.0506, 0.009, 0.8276], ["Zr", 0.1836, 0.0732, 0.622], ["O", 0.5064, 0.8951, 0.7851], ["O", 0.5785, 0.1448, 0.6467], ["O", 0.6077, 0.9435, 0.8738], ["O", 0.5161, 0.5122, 0.5128], ["O", 0.4789, 0.0151, 0.7087], ["Y", 0.5397, 0.6509, 0.6308], ["O", 0.9748, 0.4429, 0.6241], ["O", 0.7355, 0.3777, 0.5887], ["O", 0.2281, 0.9281, 0.6513], ["O", 0.7166, 0.6854, 0.6244], ["O", 0.4036, 0.6897, 0.7454], ["Zr", 0.89, 0.4147, 0.5691], ["O", 0.8195, 0.945, 0.8163], ["O", 0.1421, 0.3919, 0.8483], ["O", 0.4957, 0.9987, 0.5144], ["O", 0.8662, 0.884, 0.4859], ["Zr", 0.019, 0.7589, 0.8932], ["Y", 0.768, 0.2228, 0.9341], ["Y", 0.3253, 0.5991, 0.6918], ["O", 0.3863, 0.8943, 0.8951], ["Y", 0.8798, 0.9831, 0.5885], ["O", 0.3702, 0.6775, 0.9317], ["O", 0.5988, 0.2637, 0.9556], ["O", 0.3805, 0.359, 0.4807], ["Y", 0.5954, 0.6609, 0.7447], ["O", 0.6375, 0.6641, 0.8825], ["O", 0.2425, 0.4751, 0.936], ["O", 0.8671, 0.1999, 0.7634]]}, "definitions": "The barrier for holes is the channel's valence edge less the insulator's, and that for electrons is the insulator's conduction edge less the channel's. By our own rule, the glass's valence edge passes over one filled level for every 20 anions, which in oxides usually puts it 0.2 to 0.7 eV under the highest, and with nitrogen can put it further. Its conduction edge passes over up to as many empty levels that are spread over fewer than ten atoms.", "run_times": ["r²SCAN and HSE06 on the channel's crystal in our DFT code (8 atoms): 64 s on 16 vCPUs (AMD EPYC).", "melt, quench and vibrations of the glass with PET-MAD, 6 runs (104 atoms): 812 to 2,100 s each on 4 vCPUs (AMD EPYC, Intel Xeon).", "r²SCAN relaxation of the glass in our DFT code, 6 runs (104 atoms): 89 to 534 s each on 16 vCPUs (AMD EPYC).", "levels of the glass in our DFT code, once with HSE06 and twice with dielectric-dependent PBE0, 6 runs (104 atoms): 220 to 393 s each on 16 vCPUs (AMD EPYC).", "melt and quench of the insulator on the channel with PET-MAD, 10 runs (243 atoms): 557 to 1,540 s each on 16 vCPUs (AMD EPYC, Intel Xeon).", "r²SCAN relaxation of the stack in our DFT code, 10 runs (243 atoms): 307 to 1,612 s each on 16 vCPUs (AMD EPYC, Intel Xeon)."]}